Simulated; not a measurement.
{"material": "amorphous SiO₂/largely crystalline HfO₂ with an oxide layer of 75% Dy and 25% La", "family": "dipole layers between amorphous silica and largely crystalline hafnia", "design": {"dopant": "La", "codopant": "Dy", "share": 75}, "added_cations_1e14_per_cm2": {"Dy": 5.44, "La": 1.81}, "method": "Learned potentials made this structure. NEP89 quenched the two films, and PET-MAD relaxed them, and then, with every mass set to 25 u, melted the middle of the stack at 5000 K, held it at 3200 K for 4.5 ps, cooled it to 1400 K in 9 ps and then to 100 K, and relaxed it. r²SCAN in our DFT code at 500 eV (PAW, Γ point, dipole correction) then relaxed it for up to 12 steps, towards 0.12 eV/Å. Atoms tagged 0 stayed where the potentials put them, and those tagged 2 moved as one body. The undoped stacks' and crystalline oxides' values were calculated beforehand in our DFT code, with the same PAW files. A threshold shift is the vacuum step of a blank, which is the same stack with a layer of HfO₂, less this stack's. The learned potential is poor for open 4f shells, so it melted Y in place of Dy, and only the DFT relaxation tells the two apart. There Dy is trivalent, with its 4f electrons held in the core, so their levels are left out of the gap.", "check_against_measurements": "This method missed its check: for six elements, differences between mean shifts were 0.32 V off, where 0.25 was allowed and predicting no change gives 0.44. That supports a large change's direction, and not its size. The other quantities are unchecked. Measured with Dy alone, in other stacks: about −0.25 V from a 1 nm cap, of which an unknown share reached the interface (Van Elshocht et al., Journal of Vacuum Science and Technology B 27, 209, 2009).", "limits": "There is no silicon channel, gate metal or fixed charge, and the layer was put at the interface by hand. The potentials have no explicit long-range electrostatics. PET-MAD's energies favour large dipoles more than r²SCAN's do, so it probably exaggerates differences between layers. The slab's free faces can set its gap. The melt's height is fixed by an assumed volume for each oxide, which the added thickness mostly repeats.", "note": "This is one small glass. Its step scatters from glass to glass by 0.6 to 1.2 V, depending on the layer, so only the mean of many is a prediction. A state's shares are as our DFT code divides it among the atoms, and another division would give other shares.", "caution": "Some of these results are doubtful; see the notes after them.", "zero_of_the_shifts": "The blank only adds HfO₂ to HfO₂, which should shift nothing, yet its vacuum step lies 0.26 ± 0.05 V from that of the stack with no layer, for an unknown cause. So the zero of these shifts is unsure by about that much, and those from the blank were mostly more negative than the measured ones.", "threshold_shift_of_all_cells_V": {"mean": -0.403, "standard_error": 0.076, "cells": 128, "mean_from_the_stack_with_no_layer": -0.138}, "r2SCAN": {"vacuum_step_hafnia_less_silica_eV": -1.605, "slab_gap_eV": 4.133, "highest_filled_state_shares": {"Si": 0.01, "O": 0.92, "Hf": 0.02, "Dy": 0.01, "La": 0.04}, "lowest_empty_state_shares": {"Si": 0.0, "O": 0.4, "Hf": 0.6, "Dy": 0.0, "La": 0.0}, "threshold_shift_V": 0.061, "largest_force_left_eV_per_angstrom": 0.649, "dopants": {"Dy": {"effective_coordination_number": 4.94, "oxygen_bond_angstrom": 2.252, "share_of_its_oxygens_on_Si": 0.56, "share_of_its_oxygens_on_Hf": 0.52}, "La": {"effective_coordination_number": 5.12, "oxygen_bond_angstrom": 2.402, "share_of_its_oxygens_on_Si": 0.5, "share_of_its_oxygens_on_Hf": 0.67}}, "Si_O_Si_bridges": 41, "oxygens_on_one_Si": 14, "O_O_bonds": 0}, "structure_from_the_learned_potentials": {"cell_angstrom": [10.5, 10.5, 29.0], "elements": "Si O Si Si Si O O O O Si O O Si O O O O O Si O O Si O O Si Si O Si O Si O O O O Si O O Si O Si O O O Si Si O Si Si Si O Si O O O Si O O O O O O O O Si O O O O O Si O O Hf O Hf O O O O O O Hf O O O Hf Hf O Hf O O Hf Hf Hf O O Hf O Hf O O Hf Hf Hf O Hf O O O Hf O O Hf Hf Hf O O O O O O Hf O O Hf O O O O O O O O O O Hf O O Hf Hf O O O O Dy O Dy Dy Dy O O O O O La O O Dy O O O La Dy O", "tags": "00001001110001000001110011011001110110111000011011000011100110111100100022121212221221212222211121112112212222112212212112211122222111111211111111111111111111111111", "positions_angstrom": [[8.664, 9.329, 6.211], [10.185, 8.838, 6.151], [7.684, 6.596, 6.065], [7.259, 2.282, 8.49], [8.831, 8.62, 11.279], [2.057, 10.131, 6.132], [5.978, 1.662, 7.697], [2.247, 6.156, 11.383], [4.203, 7.72, 11.835], [2.792, 2.366, 9.078], [9.453, 3.037, 5.218], [3.985, 9.291, 7.608], [4.941, 5.082, 6.238], [0.477, 0.25, 9.822], [10.035, 4.465, 7.467], [1.264, 8.725, 8.196], [8.048, 9.364, 7.732], [1.68, 3.224, 8.264], [7.469, 8.053, 8.531], [2.244, 9.193, 10.757], [3.567, 7.312, 9.373], [0.628, 10.44, 14.042], [6.226, 5.941, 5.721], [8.746, 0.332, 5.601], [5.203, 4.405, 9.2], [3.658, 6.491, 10.787], [8.416, 2.32, 7.375], [0.888, 1.255, 11.037], [4.121, 3.206, 9.356], [5.539, 1.998, 6.151], [4.389, 0.881, 5.88], [9.284, 3.046, 14.101], [10.337, 8.402, 10.591], [7.653, 1.486, 9.798], [3.386, 0.126, 6.922], [8.554, 4.185, 11.427], [0.296, 4.824, 9.881], [2.026, 5.938, 6.085], [8.273, 9.983, 11.97], [3.744, 9.277, 11.376], [6.684, 3.772, 9.037], [6.88, 1.986, 5.228], [7.811, 8.13, 5.463], [4.512, 8.522, 8.909], [0.859, 4.606, 8.381], [10.242, 2.401, 10.952], [2.666, 4.771, 14.824], [1.22, 8.806, 6.575], [10.115, 4.036, 11.119], [4.871, 5.383, 10.513], [9.922, 4.499, 5.838], [8.8, 5.603, 5.442], [1.813, 5.718, 7.686], [5.887, 7.891, 8.39], [10.334, 4.254, 13.985], [2.653, 6.339, 14.326], [3.903, 10.122, 12.71], [4.932, 5.23, 7.841], [3.539, 5.602, 5.619], [0.88, 0.699, 12.545], [9.505, 10.422, 14.412], [0.9, 5.006, 5.322], [4.716, 9.599, 10.121], [0.976, 9.207, 9.733], [7.852, 8.066, 10.099], [8.951, 7.685, 12.614], [4.967, 3.49, 5.927], [1.839, 7.519, 5.832], [1.18, 8.924, 13.868], [8.409, 1.913, 5.804], [7.998, 6.759, 7.679], [3.024, 1.074, 8.165], [6.412, 5.14, 22.256], [7.524, 3.391, 21.966], [0.029, 10.463, 19.498], [10.245, 10.388, 21.768], [9.406, 1.449, 18.691], [7.854, 1.642, 23.78], [4.006, 0.366, 17.956], [5.045, 1.638, 23.732], [10.244, 3.384, 21.764], [3.748, 10.388, 23.355], [3.451, 3.754, 13.875], [2.276, 10.387, 21.963], [7.525, 10.393, 21.967], [10.49, 7.039, 19.515], [1.16, 1.638, 22.245], [0.802, 5.102, 19.955], [1.162, 8.638, 22.248], [2.604, 8.639, 23.778], [2.603, 1.64, 23.771], [9.0, 3.388, 23.353], [1.162, 5.137, 22.246], [4.811, 3.489, 19.657], [1.219, 10.499, 17.882], [5.729, 1.67, 20.038], [6.413, 8.642, 22.254], [7.068, 1.432, 16.072], [5.166, 10.257, 19.545], [0.748, 3.382, 17.765], [4.996, 10.391, 21.772], [2.165, 4.885, 18.194], [7.508, 4.98, 18.34], [8.999, 10.39, 23.355], [7.856, 5.139, 23.782], [7.85, 9.014, 14.121], [10.298, 1.639, 23.725], [5.046, 5.139, 23.731], [2.274, 6.888, 21.964], [6.41, 1.641, 22.255], [9.256, 8.895, 19.085], [4.482, 1.792, 15.672], [3.748, 6.887, 23.356], [3.746, 3.388, 23.355], [7.701, 8.301, 17.967], [10.243, 6.887, 21.764], [5.046, 8.638, 23.728], [1.072, 8.664, 20.106], [2.603, 5.138, 23.777], [6.086, 9.95, 14.447], [6.446, 9.949, 17.969], [9.002, 6.888, 23.356], [7.856, 8.644, 23.782], [8.876, 6.521, 18.375], [10.284, 3.14, 19.555], [8.568, 4.025, 19.599], [4.995, 6.888, 21.772], [10.298, 5.136, 23.721], [4.995, 3.388, 21.773], [2.275, 3.39, 21.96], [10.298, 8.633, 23.724], [6.292, 6.803, 18.067], [1.396, 6.851, 18.032], [3.692, 5.465, 19.399], [1.005, 1.623, 20.215], [6.15, 3.249, 16.05], [3.127, 3.05, 18.757], [7.524, 6.892, 21.972], [5.457, 0.075, 16.279], [5.062, 6.922, 19.68], [8.011, 3.872, 16.74], [6.348, 8.6, 20.142], [6.177, 5.124, 20.135], [3.905, 8.545, 19.325], [2.566, 8.817, 17.68], [8.051, 8.582, 16.068], [8.004, 1.791, 11.835], [0.862, 6.958, 12.947], [4.47, 8.155, 14.112], [6.189, 2.354, 12.743], [1.117, 4.141, 14.96], [6.125, 4.65, 14.768], [0.487, 4.419, 12.448], [6.51, 7.496, 13.776], [7.432, 5.44, 13.195], [2.325, 1.912, 10.604], [9.693, 5.731, 14.13], [4.283, 1.885, 13.325], [3.085, 4.667, 16.42], [1.311, 0.896, 15.191], [5.719, 3.842, 17.909], [9.346, 1.823, 16.222], [2.461, 1.756, 17.022], [4.072, 9.002, 16.054]]}, "structure_after_r2SCAN": {"cell_angstrom": [10.5, 10.5, 29.0], "elements": "Si O Si Si Si O O O O Si O O Si O O O O O Si O O Si O O Si Si O Si O Si O O O O Si O O Si O Si O O O Si Si O Si Si Si O Si O O O Si O O O O O O O O Si O O O O O Si O O Hf O Hf O O O O O O Hf O O O Hf Hf O Hf O O Hf Hf Hf O O Hf O Hf O O Hf Hf Hf O Hf O O O Hf O O Hf Hf Hf O O O O O O Hf O O Hf O O O O O O O O O O Hf O O Hf Hf O O O O Dy O Dy Dy Dy O O O O O La O O Dy O O O La Dy O", "tags": "00001001110001000001110011011001110110111000011011000011100110111100100022121212221221212222211121112112212222112212212112211122222111111211111111111111111111111111", "positions_angstrom": [[8.664, 9.329, 6.211], [10.185, 8.838, 6.151], [7.684, 6.596, 6.065], [7.259, 2.282, 8.49], [8.949, 8.483, 11.202], [2.057, 10.131, 6.132], [5.978, 1.662, 7.697], [2.28, 6.025, 11.235], [4.193, 7.628, 11.759], [2.82, 2.378, 9.055], [9.453, 3.037, 5.218], [3.985, 9.291, 7.608], [4.941, 5.082, 6.238], [0.515, 0.22, 9.76], [10.035, 4.465, 7.467], [1.264, 8.725, 8.196], [8.048, 9.364, 7.732], [1.68, 3.224, 8.264], [7.469, 8.053, 8.531], [2.27, 9.161, 10.734], [3.574, 7.29, 9.315], [0.853, 10.243, 13.88], [6.226, 5.941, 5.721], [8.746, 0.332, 5.601], [5.242, 4.393, 9.166], [3.687, 6.421, 10.69], [8.416, 2.32, 7.375], [0.956, 1.208, 10.963], [4.171, 3.185, 9.323], [5.539, 1.998, 6.151], [4.389, 0.881, 5.88], [9.584, 2.746, 13.8], [10.39, 8.31, 10.456], [7.585, 1.62, 9.915], [3.386, 0.126, 6.922], [8.594, 4.05, 11.422], [0.245, 4.832, 9.845], [2.026, 5.938, 6.085], [8.441, 9.861, 11.905], [3.752, 9.194, 11.367], [6.729, 3.805, 8.96], [6.88, 1.986, 5.228], [7.811, 8.13, 5.463], [4.512, 8.522, 8.909], [0.859, 4.606, 8.381], [10.291, 2.334, 10.867], [2.932, 4.502, 14.573], [1.22, 8.806, 6.575], [10.146, 3.962, 11.053], [4.932, 5.359, 10.469], [9.922, 4.499, 5.838], [8.8, 5.603, 5.442], [1.813, 5.718, 7.686], [5.887, 7.891, 8.39], [10.569, 4.019, 13.849], [2.891, 6.088, 14.137], [3.983, 9.984, 12.715], [4.932, 5.23, 7.841], [3.539, 5.602, 5.619], [0.973, 0.582, 12.428], [9.745, 10.207, 14.294], [0.9, 5.006, 5.322], [4.732, 9.574, 10.134], [1.014, 9.184, 9.707], [7.875, 7.99, 10.089], [9.178, 7.532, 12.522], [4.967, 3.49, 5.927], [1.839, 7.519, 5.832], [1.406, 8.744, 13.658], [8.409, 1.913, 5.804], [7.998, 6.759, 7.679], [3.024, 1.074, 8.165], [6.976, 4.616, 21.867], [8.088, 2.866, 21.576], [0.504, 9.935, 19.161], [10.809, 9.864, 21.379], [9.879, 0.902, 18.393], [8.418, 1.117, 23.39], [4.467, -0.01, 17.791], [5.61, 1.114, 23.342], [10.808, 2.859, 21.375], [4.312, 9.863, 22.966], [3.666, 3.521, 13.542], [2.84, 9.863, 21.574], [8.089, 9.868, 21.577], [10.928, 6.529, 19.149], [1.724, 1.113, 21.856], [1.27, 4.578, 19.616], [1.726, 8.114, 21.858], [3.168, 8.114, 23.388], [3.167, 1.116, 23.382], [9.564, 2.864, 22.964], [1.726, 4.612, 21.857], [5.365, 2.962, 19.245], [1.683, 9.928, 17.56], [6.316, 1.17, 19.692], [6.977, 8.118, 21.865], [7.392, 1.073, 15.882], [5.683, 9.765, 19.227], [1.221, 2.858, 17.454], [5.56, 9.866, 21.382], [2.642, 4.389, 17.898], [7.917, 4.511, 17.825], [9.563, 9.866, 22.965], [8.42, 4.615, 23.393], [8.105, 8.827, 13.945], [10.862, 1.114, 23.335], [5.61, 4.615, 23.341], [2.838, 6.364, 21.575], [6.974, 1.117, 21.866], [9.744, 8.367, 18.767], [4.72, 1.46, 15.442], [4.312, 6.363, 22.967], [4.31, 2.864, 22.966], [8.133, 7.828, 17.682], [10.807, 6.362, 21.375], [5.61, 8.113, 23.338], [1.599, 8.127, 19.716], [3.167, 4.613, 23.387], [6.292, 9.692, 14.251], [6.9, 9.49, 17.642], [9.566, 6.364, 22.966], [8.42, 8.12, 23.392], [9.295, 6.034, 18.035], [10.761, 2.622, 19.226], [9.023, 3.408, 18.936], [5.559, 6.364, 21.382], [10.862, 4.612, 23.332], [5.559, 2.864, 21.383], [2.839, 2.865, 21.57], [10.862, 8.109, 23.334], [6.722, 6.328, 17.648], [1.81, 6.324, 17.7], [4.2, 4.989, 19.041], [1.541, 1.094, 19.822], [6.446, 2.924, 15.454], [3.613, 2.597, 18.451], [8.088, 6.367, 21.582], [5.81, -0.213, 16.093], [5.573, 6.406, 19.31], [8.321, 3.626, 16.077], [6.93, 8.059, 19.748], [6.721, 4.61, 19.724], [4.441, 8.053, 19.061], [2.983, 8.242, 17.507], [8.425, 8.157, 15.773], [8.219, 1.688, 11.972], [1.026, 6.742, 12.901], [4.714, 7.856, 13.967], [6.537, 2.202, 13.314], [1.395, 3.874, 14.748], [6.145, 4.682, 14.702], [0.621, 4.322, 12.303], [6.726, 7.349, 13.478], [7.698, 5.321, 13.277], [2.374, 1.898, 10.568], [9.936, 5.486, 14.133], [4.453, 1.623, 13.237], [3.476, 4.335, 16.107], [1.561, 0.686, 15.002], [6.186, 3.287, 17.476], [9.658, 1.548, 15.999], [2.796, 1.226, 16.845], [4.42, 8.65, 15.917]]}, "notes_on_the_results": {"known_limit": "Where our DFT code holds a lanthanide's 4f shell in the core, it uses pslibrary's PAW files with an added f projector. That projector was set by agreement with VASP, so a repeat in VASP isn't wholly independent. "}, "run_times": ["melt and quench of 2 cells with the learned potential PET-MAD, 64 runs (164 atoms): 2,496 to 7,906 s each on 4 vCPUs (AMD EPYC, Intel Xeon).", "r²SCAN relaxation in our DFT code, 128 runs (164 atoms): 144 to 1,318 s each on 16 vCPUs (AMD EPYC, Intel Xeon).", "HSE06 single point in our DFT code, 4 runs (164 atoms): 440 to 667 s each on 16 vCPUs (AMD EPYC)."]}